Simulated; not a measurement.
{"formula": "Ba3CeNp2O9", "space_group": "P-3m1", "property": "effective masses", "method": {"name": "r²SCAN without spin–orbit coupling or phonons, as the bare bands' conductivity masses, averaged over each edge's carriers at 300 K", "program": "The DFT code and BoltzTraP2 26.3.1"}, "notes": ["A carrier's mass is the harmonic mean over directions.", "The distance to the next band is the least at one k-point, among the states within 0.1 eV of the edge.", "The masses are averaged over magnetic domains.", "The moments are held in their order, which a real crystal may have lost at 300 K. Another order, even of nearly the same energy, can halve or double a heavy mass.", "Values are capped at 50 mₑ. A heavier mass is only rough, and the interpolation's noise can make it far too light.", "In reality an actinide's 5f bands are much changed by spin–orbit coupling and by correlation, which are left out, so the figures for any edge that is made of them are only a rough guide.", "The remaining notes are on the crystal's structure and ground state.", "A partly filled 5f shell has several states in r²SCAN, and a calculation can end in one that is up to 0.1 eV per atom above the lowest, with another gap and another ranking of the magnetic orders.", "The ground state's moments on neptunium are the spins alone, without the orbital moments that spin–orbit coupling brings. The real moments on neptunium, and their order, may be quite different, or they may vanish.", "r²SCAN puts the filled 5f levels of neptunium too high and the empty ones too low, so the real gap may be much wider than r²SCAN's, as it was by 1.5 to 2 eV in our tests of three dioxides.", "The ground state's two gaps alone don't show whether spin–orbit coupling has inverted the bands.", "With spin–orbit coupling a gap in r²SCAN is usually too narrow, unless the bands are inverted, so it needn't be nearer the real one than the gap without.", "r²SCAN can choose the wrong magnetic order, or give one to a crystal that really has none."], "caution": "Some of these results are doubtful; see the notes after them.", "structure": {"cell": {"a": 6.275, "c": 7.685}, "sites": [["Ba", "1a", 0, 0, 0], ["Ba", "2d", "1/3", "2/3", 0.3357], ["Ce", "1b", 0, 0, 0.5], ["Np", "2d", "1/3", "2/3", 0.8342], ["O", "3e", 0.5, 0, 0], ["O", "6i", 0.1678, 0.8322, 0.6676]], "relaxed_in": "r²SCAN", "starting_structure": "a calculated one from the Alexandria database"}, "values": {"electron_mass_mₑ": "over 50", "electron_masses_by_direction_mₑ": {"in the ab plane": "over 50", "along c": "over 50"}, "electron_density_of_states_mass_mₑ": 36, "effective_density_of_conduction_states_at_300_K_per_cm3": 5.4e+21, "distance_to_the_next_conduction_band_of_its_spin_eV": 0.0, "hole_mass_mₑ": 9.6, "hole_masses_by_direction_mₑ": {"in the ab plane": 8.5, "along c": 13}, "hole_density_of_states_mass_mₑ": 7.0, "effective_density_of_valence_states_at_300_K_per_cm3": 4.7e+20, "distance_to_the_next_valence_band_of_its_spin_eV": 0.01}, "ground_state": {"method": "r²SCAN", "program": "dft", "energy_above_hull_meV_per_atom": 40, "magnetic_order": "antiferromagnetic"}, "notes_on_the_results": {"notes": ["Electrons: 4700 mₑ in the ab plane and 120 along c, with a harmonic mean of 350. Their density-of-states mass, with all bands and valleys, is 36.1 mₑ. Two bands of one spin meet at the edge, to within 5 meV.", "The gap of these bands, 0.43 eV, is well under HSE06's, 2.31, so their edges may be other states than the real ones, or have other shapes.", "The conduction band may be cerium's 4f, which r²SCAN misplaces.", "The magnetic cell is twice as large as the crystal's primitive cell. That folds the bands, so the next band can be the same one, brought from another wavevector."], "on_the_method": {"known_error": "We have no test on magnets or on bands as narrow as its electrons' and holes', whose masses depend strongly on the functional, and whose real carriers often hop as small polarons."}}, "run_times": {"this_property": ["r²SCAN single point with band energies, 4 runs (30 atoms, 72 k-points, spin-polarised): from 4.3 min (bands at 320 k-points) to 10 min (bands at 195 k-points) on 16 vCPUs, summing to 23 min.", "BoltzTraP2, band interpolation and Boltzmann transport (30 atoms, 34 bands, 190 irreducible k-points): 5 s on 4 vCPUs (AMD EPYC).", "Together these used 6.2 vCPU-hours."]}}